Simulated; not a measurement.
{"material": "Pnma Ni₃B(010) on Pnma PdSi(101)", "family": "joints between two conductors", "design": {"substrate": "PdSi", "film": "Ni3B", "fit": 1}, "method": "One abrupt interface between two stoichiometric slabs in vacuum, at 0 K, with the film strained to the substrate. Each crystal was relaxed beforehand in r²SCAN+rVV10 in VASP. The learned potential PET-MAD ranked its faces and endings, and with D3 chose the arrangement, and but for a ferromagnet set the film's thinning and inner displacements and each slab's far face, which DFT holds as they are. r²SCAN+rVV10 in our DFT code (PAW, 480 eV, dipole correction) relaxed up to 6 Å on each side of the interface, and the same atoms of each slab alone, for up to three pairs of endings. The values are those of the pair with the highest work of separation less what its two cuts cost in the potential.", "check_against_measurements": {"summary": "The works were compared with published values for 30 pairs. The 6 pairs of solid elements, whose values rest on estimated surface energies, were 0.27 J/m² off (root mean square), but the 24 of a metal on a carbide, nitride or boride, mostly measured as liquid drops and then raised by 28% (the median by which the solid metals' calculated surface energies exceed their liquids' measured surface tensions), were 1.3 J/m² too high on average, and their differences hardly beat predicting none (1.15 against 1.26 J/m²). The work functions of 41 faces, nearly all of elements, were 0.31 eV off, and 0.11 eV too low on average. Works between other compounds, and the distance, are unchecked. About a fifth of the library was added after this comparison: most of its magnets, ordered alloys and semimetals, every crystal of over 24 atoms, and those with Pr, Nd or a noble gas.", "properties": {"work of separation": {"bar": "missed, with an error in a change of 1.18 J/m², against a bar of 0.45 and 1.44 for predicting no change", "least_change_taken_as_resolved": "1.45 J/m²"}, "contact potential": {"bar": "missed, with an error in a change of 0.41 eV, against a bar of 0.30 and 0.82 for predicting no change", "least_change_taken_as_resolved": "0.45 eV"}}}, "known_limit": "Where a line on other endings gives only their values, their warnings weren't printed. Such an ending may have a field, charge in its bands, next to no gap or rearranged atoms, as about half of those in a test of junctions did.", "warnings": ["Nothing tests whether the two crystals would react, or whether this interface could be grown. Other faces, endings or oxygen contents can give very different values."], "substrate": {"formula": "PdSi", "space_group": "Pnma", "lattice_lengths_A": [5.599, 3.411, 6.148], "face": "(101)", "cells_in_the_ending": 1, "outer_planes_before_relaxing": "Pd₂Si, Si at 0.9 Å, Si at 1.7 Å, Pd₂Si at 2.5 Å", "bare_work_function_eV": 4.88}, "film": {"formula": "Ni3B", "space_group": "Pnma", "lattice_lengths_A": [5.139, 6.54, 4.328], "face": "(010)", "cells_in_the_ending": 1, "outer_planes_before_relaxing": "Ni₂, Ni₂ at 0.8 Å, Ni₂B₂ at 2.0 Å", "bare_work_function_eV": 4.95}, "fit": "4 cells of Ni₃B(010) on 3 of PdSi(101), with [001] along [10-1], in 85.1 Å² and 200 atoms; the film is strained by −0.4% and −3.9% in the plane and +2.6% along its normal", "values": {"work_of_separation_J_per_m2": 4.13, "shortest_distance_across_A": 2.14, "contact_potential_eV": 0.07}, "standard_errors": {"work_of_separation_J_per_m2": 0.19, "contact_potential_eV": 0.29}, "definitions": {"work_of_separation_J_per_m2": "The energy to part the interface into two relaxed slabs, with the film still strained.", "shortest_distance_across_A": "The shortest distance between an atom of the substrate and one of the film.", "contact_potential_eV": "The film's work function less the substrate's, on the bare faces that join.", "standard_errors": "Rough allowances for tied endings, a field in a slab or charge in r²SCAN's bands. They aren't statistical, and leave out the method's own error."}, "search": ["the learned potential PET-MAD, with D3's dispersion, relaxed 30 placings of 3 pairs of endings, and has a work of separation of 4.38 J/m² for this one", "PdSi ends, before relaxing and in one cell of its face, in Pd₂Si, Si at 0.9 Å, Si at 1.7 Å, Pd₂Si at 2.5 Å", "Ni₃B ends, before relaxing and in one cell of its face, in Ni₂, Ni₂ at 0.8 Å, Ni₂B₂ at 2.0 Å"], "other_endings": ["in the same DFT with Ni₃B ending in Ni₂, Ni₂B₂ at 1.2 Å, Ni₂ at 2.5 Å, which ranks 0.15 J/m² behind: contact potential −0.51 eV and work of separation 3.75 J/m²", "in the same DFT with Ni₃B ending in Ni₂B₂, Ni₂ at 1.2 Å, Ni₂ at 2.0 Å, which ranks 0.99 J/m² behind: contact potential +0.26 eV and work of separation 3.14 J/m²", "another pair of endings ties with the first, in this ranking or in the potential's alone, so its values could have come first"], "bonding": "shortest distance across 2.14 Å (Ni–Si, the film's atom first); contacts within 1.17 times their covalent radii and 0.7 Å of both atoms' shortest: Ni–Si 12.9 per nm² at 2.14–2.67 Å, Ni–Pd 29.4 per nm² at 2.48–3.06 Å", "structure": {"cell_A": [[0.0, 8.316, 0.0], [-10.233, 0.0, 0.0], [0.0, 0.0, 38.4]], "symbols": "Pd Pd Si Si Si Si Pd Pd Pd Pd Si Si Si Si Pd Pd Pd Pd Si Si Si Si Pd Pd Pd Pd Si Si Si Si Pd Pd Pd Pd Si Si Si Si Pd Pd Pd Pd Si Si Si Si Pd Pd Pd Pd Si Si Si Si Pd Pd Pd Pd Si Si Si Si Pd Pd Pd Pd Si Si Si Si Pd Pd Ni Ni B B Ni Ni Ni Ni Ni Ni B B Ni Ni Ni Ni Ni Ni B B Ni Ni Ni Ni Ni Ni B B Ni Ni Ni Ni Ni Ni B B Ni Ni Ni Ni Ni Ni B B Ni Ni Ni Ni Ni Ni B B Ni Ni Ni Ni Ni Ni B B Ni Ni Ni Ni Ni Ni B B Ni Ni Ni Ni Ni Ni B B Ni Ni Ni Ni Ni Ni B B Ni Ni Ni Ni Ni Ni B B Ni Ni Ni Ni Ni Ni B B Ni Ni Ni Ni Ni Ni B B Ni Ni Ni Ni Ni Ni B B Ni Ni Ni Ni Ni Ni B B Ni Ni Ni Ni", "substrate_atoms": 72, "positions_from_the_learned_potential_A": [[-4.27, 3.9, 7.09], [-5.98, 8.05, 7.1], [-4.27, 1.48, 7.16], [-4.27, 6.27, 7.7], [-5.97, 4.33, 8.63], [-5.97, 0.78, 9.22], [-4.26, 2.49, 9.54], [-5.97, 6.65, 9.58], [-4.27, 0.1, 11.08], [-5.97, 4.23, 11.09], [-4.26, 5.99, 11.33], [-4.26, 2.48, 11.92], [-5.97, 0.51, 12.79], [-5.96, 5.3, 13.39], [-4.29, 7.07, 13.62], [-5.97, 2.9, 13.65], [-4.18, 4.69, 15.16], [-5.96, 0.5, 15.24], [-4.26, 2.26, 15.46], [-4.25, 7.01, 16.05], [-5.97, 5.01, 16.89], [-5.9, 1.62, 17.58], [-4.21, 3.38, 17.6], [-5.94, 7.3, 17.66], [-0.86, 3.9, 7.09], [-2.57, 8.05, 7.1], [-0.86, 1.48, 7.16], [-0.86, 6.27, 7.7], [-2.56, 4.33, 8.63], [-2.55, 0.78, 9.22], [-0.85, 2.49, 9.54], [-2.56, 6.65, 9.58], [-0.85, 0.1, 11.08], [-2.56, 4.23, 11.09], [-0.85, 5.99, 11.33], [-0.85, 2.48, 11.92], [-2.56, 0.51, 12.79], [-2.55, 5.33, 13.35], [-0.86, 7.08, 13.62], [-2.55, 2.89, 13.62], [-0.86, 4.69, 15.17], [-2.6, 0.49, 15.19], [-0.85, 2.21, 15.35], [-0.9, 7.04, 16.05], [-2.44, 5.1, 17.15], [-2.48, 1.56, 17.49], [-0.79, 3.21, 17.54], [-2.6, 7.5, 17.69], [-7.68, 3.9, 7.09], [-9.39, 8.05, 7.1], [-7.68, 1.48, 7.16], [-7.68, 6.27, 7.7], [-9.38, 4.33, 8.63], [-9.38, 0.78, 9.22], [-7.67, 2.49, 9.54], [-9.38, 6.65, 9.58], [-7.68, 0.1, 11.08], [-9.38, 4.23, 11.09], [-7.68, 5.99, 11.33], [-7.68, 2.48, 11.92], [-9.38, 0.51, 12.79], [-9.38, 5.33, 13.36], [-7.63, 7.06, 13.63], [-9.38, 2.9, 13.63], [-7.75, 4.67, 15.19], [-9.34, 0.47, 15.16], [-7.66, 2.24, 15.48], [-7.67, 7.01, 16.07], [-9.44, 5.07, 17.12], [-9.44, 1.51, 17.4], [-7.72, 3.32, 17.65], [-9.43, 7.45, 17.63], [-7.92, 7.8, 31.31], [-0.24, 6.74, 31.31], [-9.71, 4.35, 31.16], [-2.04, 6.03, 31.16], [-1.03, 4.75, 30.15], [-8.71, 5.63, 30.15], [-9.4, 7.7, 29.22], [-1.72, 6.84, 29.22], [-2.49, 4.7, 27.99], [-10.16, 5.68, 27.99], [-0.67, 8.01, 27.97], [-8.34, 6.53, 27.97], [-1.71, 6.86, 26.73], [-9.39, 7.67, 26.73], [-8.67, 5.6, 25.89], [-1.0, 4.79, 25.89], [-7.9, 7.77, 24.63], [-0.23, 6.78, 24.63], [-9.72, 4.45, 24.63], [-2.05, 5.94, 24.63], [-0.99, 4.79, 23.38], [-8.68, 5.59, 23.37], [-9.42, 7.67, 22.58], [-1.7, 6.88, 22.54], [-2.43, 4.76, 21.26], [-10.17, 5.62, 21.25], [-0.69, 8.1, 21.35], [-8.37, 6.51, 21.38], [-1.72, 7.04, 20.06], [-9.43, 7.62, 20.14], [-8.55, 5.51, 19.13], [-0.82, 5.26, 18.93], [-2.8, 7.8, 31.31], [-5.36, 6.74, 31.31], [-4.6, 4.35, 31.16], [-7.15, 6.03, 31.16], [-6.15, 4.75, 30.15], [-3.59, 5.63, 30.15], [-4.28, 7.7, 29.22], [-6.84, 6.84, 29.22], [-7.61, 4.7, 27.99], [-5.04, 5.68, 27.99], [-5.79, 8.01, 27.97], [-3.23, 6.53, 27.97], [-6.83, 6.86, 26.73], [-4.28, 7.67, 26.73], [-3.56, 5.6, 25.89], [-6.11, 4.79, 25.89], [-2.78, 7.77, 24.63], [-5.34, 6.78, 24.63], [-4.6, 4.45, 24.63], [-7.17, 5.94, 24.63], [-6.11, 4.77, 23.38], [-3.55, 5.62, 23.38], [-4.25, 7.7, 22.54], [-6.81, 6.85, 22.58], [-7.62, 4.7, 21.24], [-5.03, 5.69, 21.28], [-5.76, 7.99, 21.34], [-3.2, 6.57, 21.29], [-6.9, 6.89, 20.11], [-4.29, 7.55, 19.96], [-3.42, 5.46, 19.13], [-6.02, 4.98, 19.08], [-7.92, 3.64, 31.31], [-0.24, 2.58, 31.31], [-9.71, 0.19, 31.16], [-2.04, 1.87, 31.16], [-1.03, 0.59, 30.15], [-8.71, 1.47, 30.15], [-9.4, 3.54, 29.22], [-1.72, 2.68, 29.22], [-2.49, 0.54, 27.99], [-10.16, 1.53, 27.99], [-0.67, 3.86, 27.97], [-8.34, 2.37, 27.97], [-1.71, 2.71, 26.73], [-9.39, 3.52, 26.73], [-8.67, 1.44, 25.89], [-1.0, 0.63, 25.89], [-7.9, 3.62, 24.63], [-0.23, 2.62, 24.63], [-9.72, 0.29, 24.63], [-2.05, 1.78, 24.63], [-1.01, 0.66, 23.36], [-8.71, 1.45, 23.4], [-9.38, 3.51, 22.49], [-1.72, 2.73, 22.5], [-2.52, 0.6, 21.26], [-10.16, 1.58, 21.22], [-0.65, 3.78, 21.22], [-8.32, 2.43, 21.16], [-1.82, 2.87, 19.9], [-9.48, 3.47, 19.85], [-8.45, 1.28, 19.29], [-0.86, 0.85, 19.01], [-2.8, 3.64, 31.31], [-5.36, 2.58, 31.31], [-4.6, 0.19, 31.16], [-7.15, 1.87, 31.16], [-6.15, 0.59, 30.15], [-3.59, 1.47, 30.15], [-4.28, 3.54, 29.22], [-6.84, 2.68, 29.22], [-7.61, 0.54, 27.99], [-5.04, 1.53, 27.99], [-5.79, 3.86, 27.97], [-3.23, 2.37, 27.97], [-6.83, 2.71, 26.73], [-4.28, 3.52, 26.73], [-3.56, 1.44, 25.89], [-6.11, 0.63, 25.89], [-2.78, 3.62, 24.63], [-5.34, 2.62, 24.63], [-4.6, 0.29, 24.63], [-7.17, 1.78, 24.63], [-6.12, 0.63, 23.4], [-3.55, 1.45, 23.4], [-4.22, 3.55, 22.59], [-6.89, 2.7, 22.54], [-7.62, 0.55, 21.41], [-5.04, 1.55, 21.4], [-5.79, 3.88, 21.42], [-3.23, 2.41, 21.26], [-6.75, 2.86, 19.99], [-4.34, 3.56, 20.15], [-3.77, 1.4, 19.24], [-6.13, 0.69, 19.49]], "relaxed_positions_A": [[-4.27, 3.9, 7.09], [-5.98, 8.05, 7.1], [-4.27, 1.48, 7.16], [-4.27, 6.27, 7.7], [-5.97, 4.33, 8.63], [-5.97, 0.78, 9.22], [-4.26, 2.49, 9.54], [-5.97, 6.65, 9.58], [-4.27, 0.1, 11.08], [-5.97, 4.23, 11.09], [-4.26, 5.99, 11.33], [-4.26, 2.48, 11.92], [-5.97, 0.51, 12.79], [-5.96, 5.29, 13.43], [-4.29, 7.07, 13.62], [-5.98, 2.89, 13.65], [-4.19, 4.69, 15.17], [-5.94, 0.51, 15.26], [-4.26, 2.28, 15.5], [-4.25, 7.01, 16.07], [-5.98, 5.03, 16.92], [-5.87, 1.62, 17.6], [-4.21, 3.42, 17.64], [-5.93, 7.31, 17.69], [-0.86, 3.9, 7.09], [-2.57, 8.05, 7.1], [-0.86, 1.48, 7.16], [-0.86, 6.27, 7.7], [-2.56, 4.33, 8.63], [-2.55, 0.78, 9.22], [-0.85, 2.49, 9.54], [-2.56, 6.65, 9.58], [-0.85, 0.1, 11.08], [-2.56, 4.23, 11.09], [-0.85, 5.99, 11.33], [-0.85, 2.48, 11.92], [-2.56, 0.51, 12.79], [-2.54, 5.32, 13.39], [-0.86, 7.09, 13.62], [-2.55, 2.89, 13.63], [-0.84, 4.68, 15.19], [-2.62, 0.5, 15.2], [-0.84, 2.2, 15.38], [-0.91, 7.06, 16.06], [-2.41, 5.12, 17.2], [-2.47, 1.59, 17.54], [-0.75, 3.22, 17.58], [-2.6, 7.53, 17.71], [-7.68, 3.9, 7.09], [-9.39, 8.05, 7.1], [-7.68, 1.48, 7.16], [-7.68, 6.27, 7.7], [-9.38, 4.33, 8.63], [-9.38, 0.78, 9.22], [-7.67, 2.49, 9.54], [-9.38, 6.65, 9.58], [-7.68, 0.1, 11.08], [-9.38, 4.23, 11.09], [-7.68, 5.99, 11.33], [-7.68, 2.48, 11.92], [-9.38, 0.51, 12.79], [-9.38, 5.33, 13.39], [-7.62, 7.06, 13.64], [-9.38, 2.89, 13.64], [-7.75, 4.66, 15.2], [-9.32, 0.46, 15.18], [-7.65, 2.24, 15.51], [-7.67, 7.01, 16.1], [-9.44, 5.09, 17.16], [-9.41, 1.51, 17.42], [-7.7, 3.33, 17.69], [-9.44, 7.46, 17.66], [-7.92, 7.8, 31.37], [-0.24, 6.74, 31.36], [-9.71, 4.36, 31.21], [-2.04, 6.03, 31.22], [-1.03, 4.75, 30.2], [-8.71, 5.64, 30.2], [-9.4, 7.7, 29.27], [-1.72, 6.84, 29.27], [-2.49, 4.7, 28.04], [-10.16, 5.69, 28.05], [-0.67, 8.02, 28.03], [-8.34, 6.53, 28.03], [-1.71, 6.87, 26.78], [-9.39, 7.68, 26.79], [-8.67, 5.6, 25.94], [-1.0, 4.8, 25.94], [-7.9, 7.78, 24.69], [-0.23, 6.79, 24.69], [-9.72, 4.46, 24.69], [-2.05, 5.94, 24.69], [-0.99, 4.8, 23.43], [-8.68, 5.59, 23.42], [-9.42, 7.67, 22.62], [-1.72, 6.9, 22.58], [-2.44, 4.77, 21.31], [-10.2, 5.64, 21.31], [-0.69, 8.1, 21.39], [-8.38, 6.51, 21.4], [-1.71, 7.06, 20.08], [-9.44, 7.63, 20.17], [-8.59, 5.51, 19.19], [-0.85, 5.25, 18.99], [-2.8, 7.8, 31.37], [-5.36, 6.74, 31.36], [-4.6, 4.36, 31.21], [-7.15, 6.03, 31.22], [-6.15, 4.75, 30.2], [-3.59, 5.64, 30.2], [-4.28, 7.7, 29.27], [-6.84, 6.84, 29.27], [-7.6, 4.7, 28.04], [-5.04, 5.69, 28.05], [-5.79, 8.02, 28.03], [-3.23, 6.53, 28.03], [-6.83, 6.87, 26.78], [-4.28, 7.68, 26.79], [-3.56, 5.6, 25.94], [-6.11, 4.8, 25.94], [-2.78, 7.78, 24.69], [-5.34, 6.79, 24.69], [-4.6, 4.46, 24.69], [-7.17, 5.94, 24.69], [-6.11, 4.78, 23.42], [-3.55, 5.62, 23.43], [-4.26, 7.68, 22.58], [-6.83, 6.86, 22.61], [-7.64, 4.7, 21.29], [-5.04, 5.71, 21.31], [-5.77, 8.0, 21.36], [-3.2, 6.58, 21.29], [-6.91, 6.9, 20.14], [-4.3, 7.59, 20.0], [-3.44, 5.5, 19.19], [-6.04, 4.98, 19.13], [-7.92, 3.65, 31.37], [-0.24, 2.58, 31.36], [-9.71, 0.2, 31.21], [-2.04, 1.87, 31.22], [-1.03, 0.59, 30.2], [-8.71, 1.48, 30.2], [-9.4, 3.55, 29.27], [-1.72, 2.69, 29.27], [-2.49, 0.54, 28.04], [-10.16, 1.53, 28.05], [-0.67, 3.86, 28.03], [-8.34, 2.37, 28.03], [-1.71, 2.71, 26.78], [-9.39, 3.52, 26.79], [-8.67, 1.45, 25.94], [-1.0, 0.64, 25.94], [-7.9, 3.62, 24.69], [-0.23, 2.63, 24.69], [-9.72, 0.3, 24.69], [-2.05, 1.78, 24.69], [-1.0, 0.67, 23.41], [-8.7, 1.46, 23.45], [-9.4, 3.51, 22.53], [-1.73, 2.75, 22.54], [-2.53, 0.61, 21.3], [-10.18, 1.58, 21.27], [-0.66, 3.8, 21.25], [-8.34, 2.44, 21.2], [-1.83, 2.86, 19.94], [-9.5, 3.48, 19.9], [-8.48, 1.3, 19.34], [-0.85, 0.85, 19.05], [-2.8, 3.65, 31.37], [-5.36, 2.58, 31.36], [-4.6, 0.2, 31.21], [-7.15, 1.87, 31.22], [-6.15, 0.59, 30.2], [-3.59, 1.48, 30.2], [-4.28, 3.55, 29.27], [-6.84, 2.69, 29.27], [-7.6, 0.54, 28.04], [-5.04, 1.53, 28.05], [-5.79, 3.86, 28.03], [-3.23, 2.37, 28.03], [-6.83, 2.71, 26.78], [-4.28, 3.52, 26.79], [-3.56, 1.45, 25.94], [-6.11, 0.64, 25.94], [-2.78, 3.62, 24.69], [-5.34, 2.63, 24.69], [-4.6, 0.3, 24.69], [-7.17, 1.78, 24.69], [-6.11, 0.63, 23.45], [-3.55, 1.44, 23.44], [-4.23, 3.54, 22.62], [-6.89, 2.72, 22.58], [-7.62, 0.57, 21.45], [-5.06, 1.56, 21.43], [-5.81, 3.9, 21.45], [-3.24, 2.42, 21.28], [-6.77, 2.86, 20.03], [-4.35, 3.58, 20.18], [-3.79, 1.42, 19.27], [-6.16, 0.7, 19.51]], "largest_force_eV_per_A": 0.015}, "run_times": ["structure search with the learned potential PET-MAD and D3 (200 atoms): 267 s on 16 vCPUs (AMD EPYC).", "r²SCAN+rVV10 relaxation of a slab in our DFT code, 7 runs (72 to 200 atoms): 116 to 587 s each on 16 vCPUs (AMD EPYC, Intel Xeon).", "r²SCAN+rVV10 single point of a slab in our DFT code, 7 runs (72 to 200 atoms): 94 to 761 s each on 16 vCPUs (AMD EPYC, Intel Xeon)."]}